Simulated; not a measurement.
{"formula": "VFeRuIr", "space_group": "Pmmm", "property": "magnetocrystalline anisotropy and orbital moments", "method": {"name": "r²SCAN with spin–orbit coupling, in the projected form, by second variation, summed by tetrahedra", "program": "dft", "known_error": "On 20 ferromagnetic metals in our tests, given their measured structures and orders, it had the measured easy direction for 16 and the anisotropy constant within a factor of two for 10, but another order can reverse its sign. r²SCAN has no unique form for spins that can tilt. On 60 random magnets with small cells, in the DFT code but with smearing, older PAW data and coarser k-meshes, the spin–orbit part in its multicollinear form, which we trust less, differed from the projected form's by a median of 21%, and had the other sign for 6. In the projected form, second variation came within 10% of self-consistent runs for 56 of the 58 of those that had both."}, "notes": ["With so heavy an element, second variation can be a third off a self-consistent result.", "The anisotropy is for 0 K, and includes the dipolar energy. We haven't tested the orbital moments against measurements.", "The remaining notes are on the crystal's structure and ground state.", "r²SCAN puts the magnetic metals Cr, Fe and Co too low in energy beside many of their compounds, so one that has been made can seem unstable, most of all where that element is among its competing phases.", "r²SCAN can give a metal moments that are too large, or that the real one lacks, and can choose the wrong order."], "values": {"anisotropy_constant_MJ_per_m3": 2.13, "anisotropy_energy_meV_per_magnetic_atom": 0.7, "easy_axis": "b", "hard_axis": "c", "direction_is_clear_of_the_k_point_error": true, "orbital_moments_μB": {"spins along b": {"Fe": 0.061}, "spins along a": {"Fe": 0.041}}}, "structure": {"cell": {"a": 3.422, "b": 3.894, "c": 3.962}, "sites": [["V", "1a", 0, 0, 0], ["Fe", "1g", 0, 0.5, 0.5], ["Ru", "1f", 0.5, 0.5, 0], ["Ir", "1d", 0.5, 0, 0.5]], "relaxed_in": "r²SCAN", "starting_structure": "a calculated one from the Alexandria database"}, "ground_state": {"method": "r²SCAN", "program": "dft", "energy_above_hull_meV_per_atom": 67, "magnetic_order": "antiferromagnetic"}, "notes_on_the_results": {"notes": ["In the calculated order, spins are parallel out to 3.42 Å, and opposed in all of the Fe–Fe pairs at 3.89 Å and in all at 3.96 Å. The real crystal's pattern can be another.", "Spin–orbit coupling is added to the collinear state by second variation. In r²SCAN the spin moments within atomic spheres are Fe ±2.90 μB.", "The easiest direction is b. Spins along a cost 0.70 meV per magnetic atom more, and along c, the hardest, 0.99. The barrier between the first two is K = 2.13 MJ/m³, to within about 0.11 from the k-points and how they are summed.", "In meV per magnetic atom, the energy along a less that along b is made of +0.67 from spin–orbit coupling in second variation with smearing, +0.08 from removing the smearing and −0.04 from the dipolar fields between the atoms (without a sample's shape). Half the change in each element's spin–orbit energy is V +0.02, Fe +0.01, Ru +0.10, Ir +0.48. That splits what two elements cause together equally between them, and would add up to the first part if second order were exact.", "Orbital moments are means over a site's atoms, projected on orthogonalised (Löwdin) atomic orbitals, in second variation, and positive where parallel to the atom's spin.", "The dipolar part is summed over the spin density of the run without spin–orbit coupling. It leaves out each atom's field on itself, taking an atom to be all the points that lie nearest to it.", "In its projected form, r²SCAN sees the spin density only along the direction that is being tested, so a tilt of the spins away from that direction has no exchange field.", "The finest k-mesh has 11,664 points. The directions' energies are summed on it by tetrahedra, which have no smearing but converge more slowly with the k-mesh. The density, the spin and orbital moments and the elements' shares have a Gaussian smearing of 0.1 eV. The PAW data and the cutoff, of 627 eV, are the defaults of the DFT code."]}, "run_times": {"this_property": ["r²SCAN single point (8 atoms, 432 k-points, spin-polarised): 36 s on 4 vCPUs (Intel Xeon).", "NumPy and SciPy, dipolar sum over the spin density: 4 s on 4 vCPUs (Intel Xeon).", "r²SCAN single point with force-theorem magnetic anisotropy, continued from the converged state, 2 runs (8 atoms, 432 k-points, spin-polarised): 5.5 min (3,456-point k-mesh for the non-self-consistent bands) and 14 min (11,664-point k-mesh for the non-self-consistent bands) on 4 vCPUs (Intel Xeon).", "Together these used 81 vCPU-minutes."]}}